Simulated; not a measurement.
{"material": "Im-3m Ta(110) on Fm-3m CoSi₂(111)", "family": "joints between two conductors", "design": {"substrate": "CoSi2", "film": "Ta", "fit": 1}, "method": "One abrupt interface between two stoichiometric slabs in vacuum, at 0 K, with the film strained to the substrate. Indices are on the axes of each space group's standard setting. Each crystal was relaxed beforehand in r²SCAN+rVV10 in VASP. The learned potential PET-MAD ranked its faces and endings, and with D3 chose the arrangement, and but for magnetic metals and some other magnets set the film's thinning and inner displacements and each slab's far face, which DFT holds as they are. r²SCAN+rVV10 in our DFT code (PAW, 480 eV, dipole correction) relaxed up to 6 Å on each side of the interface, and the same atoms of each slab alone, for up to three pairs of endings. The values are those of the pair with the highest work of separation less the cost of its two cuts, which is the potential's less what the bare slabs gain in DFT.", "check_against_measurements": {"summary": "The works were compared with published values for 30 pairs. The 6 pairs of solid elements, whose values rest on estimated surface energies, were 0.27 J/m² off (root mean square), but the 24 of a metal on a carbide, nitride or boride, mostly measured as liquid drops and then raised by 28% (the median by which the solid metals' calculated surface energies exceed their liquids' measured surface tensions), were 1.3 J/m² too high on average, and their differences hardly beat predicting none (1.15 against 1.26 J/m²). The work functions of 41 faces, nearly all of elements, were 0.31 eV off, and 0.11 eV too low on average. Works between other compounds, and the distance, are unchecked. About a fifth of the library was added after this comparison: most of its magnets, ordered alloys and semimetals, every crystal of over 24 atoms, and those with Pr, Nd or a noble gas.", "properties": {"work of separation": {"bar": "missed, with an error in a change of 1.18 J/m², against a bar of 0.45 and 1.44 for predicting no change", "least_change_taken_as_resolved": "1.45 J/m²"}, "contact potential": {"bar": "missed, with an error in a change of 0.41 eV, against a bar of 0.30 and 0.82 for predicting no change", "least_change_taken_as_resolved": "0.45 eV"}}}, "warnings": ["Nothing tests how far the two crystals would react in time, or whether this interface could be grown. Other faces, endings or oxygen contents can give very different values."], "substrate": {"formula": "CoSi2", "space_group": "Fm-3m", "lattice_lengths_A": [5.308, 5.308, 5.308], "face": "(111)", "cells_in_the_ending": 1, "outer_planes_before_relaxing": "Si, Co at 0.8 Å, Si at 1.5 Å", "on_the_relaxed_bare_face": "each element's outermost atom lies at a depth of 0.0 Å for Si and 0.7 Å for Co", "bare_work_function_eV": 5.23}, "film": {"formula": "Ta", "space_group": "Im-3m", "lattice_lengths_A": [3.294, 3.294, 3.294], "face": "(110)", "cells_in_the_ending": 1, "outer_planes_before_relaxing": "Ta, Ta at 2.3 Å", "note": "The lattice lengths are the unstrained crystal's, and the bare levels the strained film's.", "bare_work_function_eV": 4.98}, "fit": "8 cells of Ta(110) on 5 of CoSi₂(111), with [001] along [1-21], in 61.0 Å² and 100 atoms; the film is strained by +0.7% and −1.3% in the plane and +0.6% along its normal", "values": {"work_of_separation_J_per_m2": 4.38, "shortest_distance_across_A": 2.44, "contact_potential_eV": -0.25}, "standard_errors": {}, "definitions": {"work_of_separation_J_per_m2": "The energy to part the interface into two relaxed slabs, with the film still strained.", "shortest_distance_across_A": "The shortest distance between an atom of the substrate and one of the film.", "contact_potential_eV": "The film's work function less the substrate's, on the bare faces that join."}, "search": ["the learned potential PET-MAD, with D3's dispersion, relaxed 32 placings, and has a work of separation of 4.41 J/m² for this one", "CoSi₂ ends, before relaxing and in one cell of its face, in Si, Co at 0.8 Å, Si at 1.5 Å"], "other_endings": [], "bonding": "shortest distance across 2.44 Å (Ta–Si, the film's atom first); contacts within 1.17 times their covalent radii and 0.7 Å of both atoms' shortest: Ta–Si 23.0 per nm² at 2.44–3.00 Å, Ta–Co 11.5 per nm² at 2.77–3.10 Å", "structure": {"cell_A": [[0.0, 6.501, 0.0], [-9.383, -3.25, 0.0], [0.0, 0.0, 35.84]], "symbols": "Si Co Si Si Co Si Si Co Si Si Co Si Si Co Si Si Co Si Si Co Si Si Co Si Si Co Si Si Co Si Si Co Si Si Co Si Si Co Si Si Co Si Si Co Si Si Co Si Si Co Si Si Co Si Si Co Si Si Co Si Ta Ta Ta Ta Ta Ta Ta Ta Ta Ta Ta Ta Ta Ta Ta Ta Ta Ta Ta Ta Ta Ta Ta Ta Ta Ta Ta Ta Ta Ta Ta Ta Ta Ta Ta Ta Ta Ta Ta Ta", "substrate_atoms": 60, "positions_from_the_learned_potential_A": [[-7.51, 2.17, 7.06], [-7.51, -0.0, 7.68], [-5.63, 1.08, 8.45], [-7.51, 0.0, 9.98], [-5.64, 1.08, 10.75], [-7.51, 2.17, 11.52], [-5.6, 1.09, 13.03], [-7.51, 2.22, 13.81], [-7.51, 0.01, 14.28], [-7.51, 2.22, 16.06], [-7.51, -0.1, 16.44], [-5.88, 0.94, 17.38], [-3.76, 2.17, 7.06], [-3.76, -0.0, 7.68], [-1.88, 1.08, 8.45], [-3.76, 0.0, 9.98], [-1.88, 1.08, 10.75], [-3.76, 2.17, 11.52], [-1.91, 1.07, 13.04], [-3.76, 2.17, 13.86], [-3.76, -0.0, 14.6], [-3.77, 2.18, 16.11], [-3.85, 0.03, 16.97], [-1.99, 1.12, 17.5], [-5.64, -1.08, 7.06], [-5.63, 3.25, 7.68], [-3.76, 4.33, 8.45], [-5.63, 3.25, 9.98], [-3.76, 4.33, 10.75], [-5.63, -1.08, 11.52], [-3.72, 4.32, 13.04], [-5.6, -1.12, 13.8], [-5.62, 3.24, 14.61], [-5.56, -1.19, 16.05], [-5.62, 3.2, 17.08], [-3.66, 4.37, 17.5], [-0.01, 2.17, 7.06], [-0.0, 6.5, 7.68], [-7.51, -2.17, 8.45], [-0.0, 0.0, 9.98], [-7.51, -2.17, 10.75], [-0.0, 2.17, 11.52], [-7.51, -2.17, 13.01], [-0.03, 2.13, 13.8], [-0.01, 6.49, 14.61], [-0.08, 2.06, 16.05], [-0.02, 6.45, 17.08], [-7.51, -2.01, 17.51], [-1.88, 5.42, 7.06], [-1.88, 3.25, 7.68], [-0.0, 4.33, 8.45], [-1.88, 3.25, 9.98], [-0.01, 4.33, 10.75], [-1.88, 5.42, 11.52], [-0.03, 4.34, 13.04], [-1.88, 5.42, 13.86], [-1.87, 3.25, 14.6], [-1.87, 5.43, 16.11], [-1.8, 3.28, 16.97], [-9.14, 0.94, 17.38], [-5.16, 1.4, 28.78], [-5.16, -0.23, 26.56], [-5.16, 1.4, 24.19], [-5.17, -0.25, 21.84], [-5.1, 1.44, 19.64], [-2.81, -0.23, 28.78], [-2.82, 4.65, 26.56], [-2.82, -0.23, 24.19], [-2.81, 4.65, 21.85], [-2.86, -0.25, 19.53], [-7.5, -0.23, 28.78], [-7.51, -1.85, 26.56], [-7.51, -0.23, 24.19], [-7.51, -1.85, 21.78], [-7.51, -0.11, 19.44], [-5.16, 4.65, 28.78], [-5.16, 3.02, 26.56], [-5.16, 4.65, 24.19], [-5.17, 3.06, 21.86], [-5.26, 4.67, 19.47], [-2.81, 3.02, 28.78], [-2.82, 1.4, 26.56], [-2.82, 3.02, 24.19], [-2.83, 1.39, 21.85], [-2.77, 3.0, 19.53], [-0.47, 1.4, 28.78], [-0.47, 6.27, 26.56], [-0.47, 1.4, 24.19], [-0.47, 6.31, 21.86], [-0.38, 1.42, 19.46], [-7.5, 3.02, 28.78], [-7.51, 1.4, 26.56], [-7.51, 3.02, 24.19], [-7.51, 1.41, 21.85], [-7.51, 2.94, 19.48], [-0.47, 4.65, 28.78], [-0.47, 3.02, 26.56], [-0.47, 4.65, 24.19], [-0.47, 3.0, 21.84], [-0.54, 4.69, 19.65]], "relaxed_positions_A": [[-7.51, 2.17, 7.06], [-7.51, -0.0, 7.68], [-5.63, 1.08, 8.45], [-7.51, 0.0, 9.98], [-5.64, 1.08, 10.75], [-7.51, 2.17, 11.52], [-5.61, 1.09, 13.04], [-7.51, 2.2, 13.81], [-7.51, 0.0, 14.35], [-7.5, 2.2, 16.06], [-7.5, -0.1, 16.53], [-5.87, 0.96, 17.41], [-3.76, 2.17, 7.06], [-3.76, -0.0, 7.68], [-1.88, 1.08, 8.45], [-3.76, 0.0, 9.98], [-1.88, 1.08, 10.75], [-3.76, 2.17, 11.52], [-1.9, 1.07, 13.05], [-3.75, 2.18, 13.86], [-3.76, 0.0, 14.61], [-3.76, 2.19, 16.12], [-3.82, 0.04, 16.99], [-1.97, 1.13, 17.53], [-5.64, -1.08, 7.06], [-5.63, 3.25, 7.68], [-3.76, 4.33, 8.45], [-5.63, 3.25, 9.98], [-3.76, 4.33, 10.75], [-5.63, -1.08, 11.52], [-3.73, 4.32, 13.04], [-5.6, -1.11, 13.8], [-5.62, 3.24, 14.62], [-5.58, -1.17, 16.06], [-5.61, 3.21, 17.11], [-3.65, 4.38, 17.53], [-0.01, 2.17, 7.06], [-0.0, 6.5, 7.68], [-7.51, -2.17, 8.45], [-0.0, 0.0, 9.98], [-7.51, -2.17, 10.75], [-0.0, 2.17, 11.52], [-7.5, -2.17, 13.02], [-0.03, 2.14, 13.8], [-0.0, 6.49, 14.61], [-0.05, 2.08, 16.05], [-0.02, 6.46, 17.1], [-7.5, -2.01, 17.56], [-1.88, 5.42, 7.06], [-1.88, 3.25, 7.68], [-0.0, 4.33, 8.45], [-1.88, 3.25, 9.98], [-0.01, 4.33, 10.75], [-1.88, 5.42, 11.52], [-0.02, 4.34, 13.04], [-1.88, 5.43, 13.86], [-1.87, 3.25, 14.61], [-1.87, 5.44, 16.12], [-1.8, 3.28, 16.98], [-9.14, 0.96, 17.41], [-5.15, 1.39, 28.83], [-5.16, -0.24, 26.61], [-5.16, 1.39, 24.24], [-5.16, -0.25, 21.92], [-5.09, 1.41, 19.68], [-2.81, -0.24, 28.83], [-2.81, 4.64, 26.61], [-2.81, -0.24, 24.24], [-2.81, 4.63, 21.93], [-2.84, -0.27, 19.56], [-7.5, -0.24, 28.83], [-7.5, -1.86, 26.61], [-7.5, -0.24, 24.24], [-7.51, -1.86, 21.89], [-7.5, -0.11, 19.48], [-5.15, 4.64, 28.83], [-5.16, 3.01, 26.61], [-5.16, 4.64, 24.24], [-5.17, 3.04, 21.94], [-5.23, 4.65, 19.53], [-2.81, 3.01, 28.83], [-2.81, 1.39, 26.61], [-2.81, 3.02, 24.24], [-2.82, 1.38, 21.94], [-2.79, 2.98, 19.56], [-0.46, 1.39, 28.83], [-0.47, 6.26, 26.61], [-0.47, 1.39, 24.24], [-0.46, 6.29, 21.94], [-0.39, 1.4, 19.52], [-7.5, 3.01, 28.83], [-7.5, 1.39, 26.61], [-7.5, 3.02, 24.24], [-7.5, 1.39, 21.92], [-7.5, 2.94, 19.54], [-0.46, 4.64, 28.83], [-0.47, 3.01, 26.61], [-0.47, 4.64, 24.24], [-0.47, 3.0, 21.92], [-0.54, 4.66, 19.68]], "largest_force_eV_per_A": 0.023}, "run_times": ["structure search with the learned potential PET-MAD and D3 (100 atoms): 175 s on 16 vCPUs (AMD EPYC).", "r²SCAN+rVV10 relaxation of a slab in our DFT code, 3 runs (40 to 100 atoms): 42 to 290 s each on 16 vCPUs (AMD EPYC, Intel Xeon).", "r²SCAN+rVV10 single point of a slab in our DFT code, 3 runs (40 to 100 atoms): 35 to 188 s each on 16 vCPUs (AMD EPYC)."]}